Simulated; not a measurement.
{"formula": "RuO2", "space_group": "Pa-3", "property": "relaxed structure and ground state", "method": {"name": "SCAN", "program": "VASP 6.6.1", "in_general": "The crystal is relaxed with density functional theory in VASP, a plane-wave PAW code, using SCAN, a meta-GGA functional, with spin. DFT starts from a learned potential's guess (PET-MAD or PET-OMat) where that lies near the starting structure, and from the starting structure too where the guess goes far. A few collinear magnetic orders are tried wherever a moment survives, and the relaxation keeps the starting symmetry unless such an order lowers it. All this is at 0 K, for perfectly ordered crystals, without zero-point energy, spin–orbit coupling, a Hubbard U or long-range dispersion forces. VASP gives the energies, forces and stresses, and our own optimiser moves the atoms and the cell, with the stress corrected for the finite cutoff.", "caveats": ["The ground state's runs didn't search the filling of the open d or f shell, so a state of lower energy, perhaps with a gap, may have been missed."]}, "values": {"volume_Å3_per_atom": 9.5, "density_g_per_cm3": 7.75, "formation_energy_eV_per_atom": -1.165, "band_gap_eV": 0.0, "magnetic_order": "antiferromagnetic", "net_spin_moment_μB_per_formula_unit": 0.0, "largest_atomic_spin_moment_μB": 0.72}, "structure": {"cell": {"a": 4.849}, "sites": [["Ru", "4a", 0, 0, 0], ["O", "8c", 0.3504, 0.3504, 0.3504]], "relaxed_in": "SCAN", "starting_structure": "a calculated one from the Materials Project", "before_relaxation": {"space_group": "Pa-3", "cell": {"a": 4.842}, "sites": [["Ru", "4a", 0, 0, 0], ["O", "8c", 0.3509, 0.3509, 0.3509]]}}, "notes_on_the_results": {"notes": ["Relaxed RuO₂: space group Pa-3, 12 atoms in the primitive cell, 9.50 Å³ per atom, 7.75 g/cm³", "Neighbours: Ru has 6 O at 1.98 Å [RuO₆ octahedron, angles 82 to 98°]. O has 3 Ru at 1.98 Å. The shortest Ru–Ru distance is 3.43 Å.", "Formation energy: −1.165 eV per atom, from hcp Ru (space group P6_3/mmc) and O₂ molecules.", "Magnetism: antiferromagnetic, with no net moment. Spins are opposed in 2/3 of the Ru–Ru pairs at 3.43 Å and in none at 4.85 Å. The spins form alternating (100) layers, 2.4 Å apart. The moments within atomic spheres, whose radii are about 0.4 of each atom's shortest bond and so grow with it, are Ru ±0.72 μB.", "This is the lowest state found from nine collinear starts. On the structure relaxed from parallel spins, rougher runs with fewer k-points give the states these energies in meV per Ru, by the share of Ru–Ru pairs that are opposed: this order (2/3 at 3.42 Å and none at 4.83 Å), −23; 2/3 at 3.42 Å and 1/3 at 4.83 Å, −13.5; half at 3.42 Å and none at 4.83 Å (0.2 to 0.6 μB on Ru), −7.6; no moments, 0. With each relaxed and with the full k-points, this state lies 27 meV per Ru below the state without moments.", "This order strains the crystal by up to 0.2%, which is averaged out in the structure above.", "Band gap (SCAN): none, so it is a metal. The density of states at the Fermi level, averaged over about 0.1 eV, is 0.35 per eV per atom."]}, "run_times": {"this_calculation": ["VASP, SCAN single point, 9 runs: from 61 s (12 atoms, 128 k-points, light settings) to 16 min (24 atoms, 64 k-points, spin-polarised, light settings) on 4 vCPUs (AMD EPYC), summing to 45 min.", "VASP, SCAN single point, 3 runs (spin-polarised): from 4.0 min (12 atoms, 392 k-points) to 7.9 min (24 atoms, 64 k-points, light settings) on 16 vCPUs, summing to 17 min.", "The learned potential PET-OMat, finite-difference Hessian to precondition DFT's relaxation, 6 runs (12 atoms): 7 to 8 s each on 4 vCPUs (Intel Xeon), summing to 43 s.", "VASP, SCAN relaxation, 5 runs (12 atoms, 250 k-points, spin-polarised): from 3.9 min to 8.1 min (both of those: 4 steps) on 16 vCPUs, summing to 30 min.", "VASP, SCAN relaxation (12 atoms, 392 k-points, spin-polarised, 3 steps): 7.8 min on 32 vCPUs (AMD EPYC).", "VASP, SCAN single point with band energies (12 atoms, 392 k-points, bands at 288 k-points, spin-polarised): 13 min on 16 vCPUs (Intel Xeon).", "Together these used 23 vCPU-hours."]}}